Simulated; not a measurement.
{"formula": "BaSrZn2F8", "space_group": "I-4", "property": "Bader charges", "method": {"name": "r²SCAN, with Bader's analysis of the density", "program": "our DFT code", "known_error": "In our tests on over 100 crystals, our DFT code's and VASP's mean charges of an element differed by 0.01 e in the median, and by about 0.3 e at most, in perchlorates, where our DFT code's match a calculation with all the electrons."}, "notes": ["A Bader charge is not an oxidation state: in a salt it's usually smaller, and in an alloy it also counts how the atoms share the space.", "Our own script averages the atoms' charges, and gives any maximum of the density on a bond between two like atoms of a non-metal or metalloid to those atoms.", "The remaining notes are on the crystal's structure and ground state.", "The gap of a halide in r²SCAN is typically 25 to 35% too narrow, by our tests."], "structure": {"cell": {"a": 5.549, "c": 12.07}, "sites": [["Ba", "2a", 0, 0, 0], ["Sr", "2c", 0, 0.5, 0.25], ["Zn", "2b", 0, 0, 0.5], ["Zn", "2d", 0, 0.5, 0.75], ["F", "8g", 0.1422, 0.2528, 0.4136], ["F", "8g", 0.1651, 0.751, 0.828]], "relaxed_in": "r²SCAN", "starting_structure": "a calculated one from the Alexandria database"}, "values": {"mean_charges_e": {"Ba": 1.73, "Sr": 1.74, "Zn": 1.48, "F": -0.8}, "mean_basin_volumes_Å3": {"Ba": 23.1, "Sr": 16.4, "Zn": 10.5, "F": 15.6}}, "ground_state": {"method": "r²SCAN", "program": "our DFT code", "energy_above_hull_meV_per_atom": 45, "magnetic_order": "none"}, "run_times": {"this_property": ["Our DFT code, r²SCAN single point with Bader charges (12 atoms, 200 k-points): 16 s on 4 vCPUs (AMD EPYC)."]}}